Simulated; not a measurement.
{"formula": "Li2Cu2O(SO4)2", "space_group": "P4_2/m", "property": "orbital make-up of the electronic states", "method": {"name": "r²SCAN+U (U = 3 eV on Cu), with Löwdin's projections of the states", "program": "our DFT code", "known_error": "In our tests on eleven compounds of Cr to Ni, VASP's U, which acts on other orbitals than our DFT code's, gave the d states 1 to 9 points more of the valence edge, in one made the lowest empty state another band's, and moved the d states' centre up by up to 0.4 eV and the anion's p down by up to 0.6 in the five where those were compared, while another choice of orbitals often changes a share by 10 to 60% of itself."}, "notes": ["Our DFT code projects the states on free atoms' orbitals, made orthogonal by Löwdin's method, and our own script averages over energy, so counts and shares are approximate.", "A shell's centre is the mean energy of the middle 80% of its filled states, over all its element's atoms, and its marks are the means around their 10% and 90% points. Its count includes its share of the bonds, so a formally empty shell has one too.", "What a shell has below the lowest energy that is counted, as in the 2s bands of N, O and F, is left out, so its count can be short.", "Energies are from the valence-band top, and states are counted down to −12 eV. A shell may have gaps between its marks, so its centre is a mean and needn't be a level. Weight in a distant band can pull a mark far out, and the centre too.", "The U lowers the filled states of the shell that it acts on and raises the empty ones, so these figures depend on its size.", "The shares of the highest filled and the lowest empty state are means over any states that are degenerate with them. Those within 0.3 eV can differ, since a flatter band nearby can outweigh that state.", "The rest of the states lies in shells that aren't named, such as most elements' outer s, or in no orbital, as between the atoms. Most metals' empty p shells aren't projected on, so their neighbours' counts and shares take in part of that weight.", "The remaining notes are on the crystal's structure and ground state.", "In our tests on ten oxides and oxychlorides of divalent Cu, the gap in r²SCAN with a U missed measured ones by 0.4 eV on average, and was from 1.0 too narrow to 0.4 too wide.", "r²SCAN+U can choose the wrong magnetic order, or give one to a crystal that really has none."], "caution": "The crystal's structure or ground state is in some doubt; see the notes after the results.", "values": {"filled_shells": {"Cu 3d": {"electrons_per_atom": 9.2, "centre_eV": -3.12, "lower_mark_eV": -5.3, "upper_mark_eV": -1.3}, "S 3p": {"electrons_per_atom": 1.2, "centre_eV": -6.69, "lower_mark_eV": -7.6, "upper_mark_eV": -3.8}, "O 2p": {"electrons_per_atom": 5.0, "centre_eV": -3.36, "lower_mark_eV": -7.4, "upper_mark_eV": -0.8}}, "shares_within_0.3_eV_of_the_valence_band_top_percent": {"O 2p": 70, "Cu 3d": 26, "the rest": 4}, "shares_within_0.3_eV_of_the_conduction_band_bottom_percent": {"Cu 3d": 75, "O 2p": 16, "S 3p": 1, "the rest": 8}, "shares_of_the_highest_filled_state_percent": {"O 2p": 73, "Cu 3d": 24, "the rest": 3}, "shares_of_the_lowest_empty_state_percent": {"Cu 3d": 77, "O 2p": 14, "S 3p": 1, "the rest": 9}}, "structure": {"cell": {"a": 8.305, "c": 5.097}, "sites": [["Li", "2c", 0, 0.5, 0], ["Li", "2e", 0, 0, 0.25], ["Cu", "4j", 0.3375, 0.437, 0], ["S", "4j", 0.2756, 0.8218, 0], ["O", "2f", 0.5, 0.5, 0.25], ["O", "4j", 0.1659, 0.9612, 0], ["O", "4j", 0.1865, 0.67, 0], ["O", "8k", 0.1675, 0.3797, 0.2623]], "relaxed_in": "r²SCAN+U (U = 3 eV on Cu)", "starting_structure": "a calculated one from the Materials Cloud three-dimensional crystals database, as copied in the data set Massive Atomic Diversity"}, "ground_state": {"method": "r²SCAN+U", "program": "our DFT code", "energy_above_hull_meV_per_atom": 2, "magnetic_order": "antiferromagnetic"}, "notes_on_the_results": {"notes": ["The remaining notes are on the crystal's structure and ground state.", "The electrons with a U may settle in several states, and this is the lowest that a search found in this cell."]}, "run_times": {"this_property": ["Our DFT code, r²SCAN+U single point with density of states (60 atoms, 4×4×4 k-mesh, 8×8×8 k-mesh for the density of states, spin-polarised): 7.0 min on 16 vCPUs (AMD EPYC)."]}}